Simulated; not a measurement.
{"formula": "Cu2CdSiS4", "space_group": "Pmn2_1", "property": "spontaneous polarisation and its reversal", "method": {"name": "r²SCAN, by the Berry phase along a path from a relaxed non-polar structure, at 0 K", "program": "The DFT code, with our own scripts for that structure, the path, the branch and the barrier", "known_error": "No measurement tests this route's polarisation, but those of 22 ferroelectric phases were typically 28% from the measured ones in our tests."}, "notes": ["The polarisation by this route is the change from the reference, a non-polar structure halfway to the reversed crystal, on the one branch that the Berry phase follows over 7 points of a path from there to the crystal, which are interpolated and not relaxed. It is the charge that this route carries, and one that moves other atoms, or turns whole molecules, can give another size or the opposite sign.", "The reference was relaxed with its symmetry held, and is given with its own axes, origin and order of sites.", "The shifts of the crystal's sites run from the reference to the crystal, and are measured from the mean of the S atoms.", "The reference is the top of the path. Another route could be easier.", "The ideal field comes from the path's steepest slope of the energy against the polarisation, with the whole crystal turning over at once. Real crystals switch at far lower fields, by moving the walls between domains, if they don't break down first.", "The remaining notes are on the crystal's structure and ground state.", "r²SCAN puts Cu's and Ag's filled d levels too high, so such a compound's gap is typically 0.6 to 1.1 eV too narrow, and can close."], "caution": "Some of these results are doubtful; see the notes after them.", "values": {"spontaneous_polarisation_μC_per_cm2": null, "switching_barrier_upper_bound_meV_per_atom": 249, "polar_well_depth_upper_bound_meV_per_atom": 249, "ideal_switching_field_upper_bound_MV_per_cm": 53.2, "polarisation_by_this_route_μC_per_cm2": 66.1, "its_components_along_the_axes_μC_per_cm2": {"c": 66.1}, "quanta_between_branches_μC_per_cm2": {"c": 32.7}, "shifts_along_the_polarisation_Å": {"Cu": 0.83, "Cd": 0.81, "Si": 0.78, "S1": 0.23, "S2": -0.2, "S3": -0.01}, "reference_band_gap_eV": 0.85, "reference_energy_above_the_crystal_meV_per_atom": 249, "reference_structure": {"space_group": "Pmmn", "origin_choice": 2, "cell": {"a": 5.96, "b": 7.922, "c": 6.699}, "sites": [["Cu", "4e", 0.25, 0.5153, 0.1868], ["Cd", "2a", 0.25, 0.25, 0.6583], ["Si", "2b", 0.25, 0.75, 0.6867], ["S", "2a", 0.25, 0.25, 0.296], ["S", "2b", 0.25, 0.75, 0.3686], ["S", "4e", 0.25, 0.526, 0.8523]]}}, "structure": {"cell": {"a": 7.61, "b": 6.439, "c": 6.241}, "sites": [["Cu", "4b", 0.2485, 0.1752, 0], ["Cd", "2a", 0, 0.3469, 0.4969], ["Si", "2a", 0, 0.6809, 0.9934], ["S", "2a", 0, 0.3589, 0.9041], ["S", "2a", 0, 0.7086, 0.3359], ["S", "4b", 0.2238, 0.8405, 0.8653]], "relaxed_in": "r²SCAN", "starting_structure": "a calculated one from the Materials Project"}, "ground_state": {"method": "r²SCAN", "program": "dft", "energy_above_hull_meV_per_atom": 0, "magnetic_order": "none"}, "notes_on_the_results": {"notes": ["The polarisation is given as this route's and not as the crystal's, since the route breaks covalent bonds of S and Si, and so doesn't show that a field could reverse the crystal.", "The path has a gap at every point that was calculated."]}, "run_times": {"this_property": ["r²SCAN relaxation (16 atoms, 36 k-points, 13 steps): 2.0 min on 4 vCPUs (AMD EPYC).", "r²SCAN relaxation, 2 runs (16 atoms): 19 s (144 k-points, 2 steps) and 41 s (72 k-points, 5 steps) on 16 vCPUs.", "r²SCAN single point with band energies (16 atoms, 72 k-points, bands at 96 k-points): 17 s on 16 vCPUs (Intel Xeon).", "r²SCAN single point with band energies, 2 runs (16 atoms, 72 k-points): 12 s (bands at 7 k-points) and 59 s (bands at 16 k-points) on 4 vCPUs.", "r²SCAN single point with Berry-phase polarisation, 7 runs (16 atoms, 150 k-points): 68 to 94 s each on 4 vCPUs (AMD EPYC), summing to 9.6 min.", "Together these used 71 vCPU-minutes."]}}